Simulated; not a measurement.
{"film": "amorphous InGaZnO₄ of low density (5.53 g/cm³)", "defect": "one added H", "method": "Plane-wave PAW DFT in VASP 6.6.1, with the potentials In_d, Ga_d_GW, Zn, O and H, at 450 eV, in a periodic amorphous cell of about 72 metal atoms, made self-consistent at the one k-point (¼, ¼, ¼). Each run begins with a rough one in PBEsol, which in a charged cell gives a BRMIX warning, as it starts from neutral atoms. Every run is a single point at a structure that r²SCAN relaxed in our DFT code, in a cell that a learned potential had quenched. A defect's structure is a minimum from a search about one site. It needn't be the lowest there, nor its charge the stable one. The cell has one defect for about 100 O, and a uniform background cancels any charge. Its O are matched to the perfect film's by the least movement, which also names any vacant site, and a distance from the defect is from the nearest of that site and its H. r²SCAN and LAK are meta-GGAs, and HSE06 is a screened hybrid. A shift is a core electron's binding energy, as XPS sees it, less its element's mean in the perfect cell. An initial-state shift has no hole, and is that of the depth of r²SCAN's 1s level, for the metals too. A shift with the hole comes from the cost in total energy of taking an electron from one atom's O 1s, In 3d, Ga 2p or Zn 2p shell and out of the cell, while the valence electrons relax, without spin, and the atoms and the other core electrons are held. That cost less the 1s level's depth is set against its mean over eight O, or two atoms of that metal, drawn at random from the perfect cell, and the difference is added to the initial-state shift. A defect's cell is aligned with the perfect one on the levels of the half of the atoms that lie furthest from the defect. The atoms described are any hydroxyl's O, the nearest metal to any H on metal and, where electrons are trapped, the nearby metal or pair of metals whose spheres gain most s electrons in r²SCAN. Beside an H, those must also match the metals that hold the electrons in our DFT code. If that leaves no O or no metal, the most changed one is added, which is that within 4 Å whose 1s level the defect moves most, up or down. In, Ga and Zn count as bonded to O within 2.65, 2.35 and 2.5 Å, and to H within 2.45, 2.2 and 2.25, and H to O within 1.3.", "film's_making": "The film is modelled by 8 cubic, periodic and stoichiometric cells of 168 atoms, with no surface and no hydrogen of their own. A learned potential cooled each from a melt, at 10 K/ps from 1,900 to 700 K, in a swollen box that it then released, which left it less dense, with wider voids. r²SCAN relaxed the cells to zero pressure, though a cube keeps a shear stress of about 1 GPa, and aged them: it put a vacancy (neutral, and +2) or a proton at each O, or a hydride beside each metal atom, relaxed, undid that and relaxed again, and kept any form that was over 0.04 eV lower with no O–O or metal–metal bond. A wider search can still find lower ones. A sputtered or ALD film isn't made so, and its structure may differ.", "known_errors": "An initial-state shift can have the wrong sign beside a defect: in our first 450 or so defects, r²SCAN's hole added 0.4 to 1.0 eV at a hydroxyl, and took 0.3 to 1.0 eV from a metal with trapped electrons, 0.2 ± 0.1 from a hydride's metal and 0.1 ± 0.2 from an O beside a vacancy. Beside a charged defect that was alone, with no free carriers, the shifts would be roughly 0.2 eV higher for each positive charge and lower for each negative one, which can be 100% of them, and that isn't added. The few drawn atoms leave the zero of the shifts with a hole unsure by about 0.04 eV, or 8% of a shift of 0.5 eV. In five defects' cells, a cutoff of 600 eV or four k-points moved r²SCAN's shifts by at most 0.01 eV, or 2% of their mean size. Between gases, such shifts were within about 5% of those of PySCF with all electrons, though each metal had only two or three gases. No larger cell was tried, and no second code has repeated a film.", "lab_check": "Against hydroxyls' measured O 1s shifts in eight crystalline hydroxides and oxyhydroxides, r²SCAN's were 14% (0.16 eV) off on average, mostly too small, which passes our bar of 25%. LAK's and HSE06's were 12% off. In amorphous InGaZnO₄, ZnGa₂O₄ and ZnAl₂O₄, seven separations of O 1s from a metal's line, less the same in that metal's own oxide, were 92% (0.23 eV) off in r²SCAN, which misses that bar, though the sources themselves scatter by 0.1 to 0.3 eV. The shifts of metal–metal bonds in GaSe and InSe had the right sign and were 33% too small, but are too few for a test. No shift at a vacancy or a hydride was checked.", "series": "XPS shifts: added H atoms in amorphous InGaZnO₄ of low density (5.53 g/cm³)", "cell": {"name": "cell 6, site 164", "atoms_with_no_defect": "In24 Ga24 Zn24 O96", "side_Å": 13.27, "film's_density_g/cm³": 5.53}, "charge": "−1", "hydrogen_is": "H on metal", "atoms_within_4_Å_of_the_defect_or_described_below,_by_their_numbers_in_this_cell,_xyz_in_Å": "H 168: 0.00 0.00 0.00; Zn 56: -0.81 -0.23 1.43; In 7: -0.47 1.27 -1.28; O 113: -2.20 -1.18 -0.14; O 118: 0.01 1.84 1.71; O 164: 0.68 -0.14 -2.43; Zn 53: -1.36 -2.03 -1.71; O 129: 1.10 2.62 -1.05; O 81: 2.23 -1.42 1.58; O 145: -2.19 2.19 -0.36; O 137: -0.45 -1.61 2.68; Ga 43: 2.22 -1.06 -2.26; O 101: -2.52 0.64 2.14; Ga 44: 0.98 -2.68 2.00; Zn 66: 0.94 3.35 0.68; O 89: 0.25 -3.53 0.60; In 23: -3.62 0.31 0.31; In 6: -1.94 2.63 1.84; O 167: 0.18 -3.00 -2.39; O 108: -1.12 1.76 -3.25; O 154: 2.77 -2.46 -1.21; In 17: 3.05 2.09 -1.28", "about_this_form": ["This form came from a search for H on metal, which usually isn't the lowest at this charge: in r²SCAN a hydroxyl beside a metal–metal bond is often lower."], "atoms": [{"line": "O 1s of atom 113", "is": "the most changed O within 4 Å", "neighbours_(and_how_many_O_each_metal_has)": "Zn at 1.95 Å (5 O), Zn at 1.97 Å (4 O), In at 2.11 Å (6 O), Zn at 2.30 Å (4 O)", "from_the_defect_Å": 2.5, "in_the_perfect_film": "Zn at 2.02 Å (5 O), Zn at 2.06 Å (4 O), In at 2.17 Å (5 O), In at 2.22 Å (6 O)", "moved_from_there_Å": 0.99, "initial-state_shift_in_r²SCAN_eV": -0.29, "of_which_the_change_from_the_perfect_film_eV": -0.66, "shift_with_the_hole_eV": {"r²SCAN": -0.63, "LAK": -0.64, "HSE06": -0.66}}, {"line": "Zn 2p of atom 56", "is": "the nearest metal to an H on metal", "neighbours": "O at 1.90, 2.05, 2.24 and 2.30 Å; H at 1.66 Å; nearest metal In at 3.07 Å", "from_the_defect_Å": 1.66, "in_the_perfect_film": "O at 1.86, 2.00, 2.05 and 2.06 Å; nearest metal In at 3.05 Å", "moved_from_there_Å": 0.2, "initial-state_shift_in_r²SCAN_eV": 0.34, "of_which_the_change_from_the_perfect_film_eV": 0.12, "shift_with_the_hole_eV": {"r²SCAN": 0.06, "LAK": 0.06, "HSE06": 0.04}}], "other_atoms_within_4_Å": {"columns": "the atom (and its neighbours), its distance from the defect in Å, its initial-state shift in r²SCAN, and the change in that from the perfect film, in eV", "rows": ["In 7 (4 O and 1 H, was 5 O) 1.86 0.05 -0.01", "O 118 (In2Zn2) 2.51 -0.42 -0.51", "O 164 (InGaZn, was InGaZn2) 2.52 -0.35 -0.35", "Zn 53 (4 O, was 5 O) 2.98 -0.20 -0.09", "O 129 (In2Zn) 3.04 -0.07 -0.15", "O 81 (InGa2) 3.08 -0.31 -0.10", "O 145 (In4) 3.12 0.21 -0.03", "O 137 (Ga2Zn) 3.16 -0.43 -0.15", "Ga 43 (4 O) 3.35 -0.08 -0.10", "O 101 (In3Zn) 3.37 0.01 -0.23", "Ga 44 (4 O) 3.49 -0.42 -0.08", "Zn 66 (4 O) 3.54 0.17 -0.22", "O 89 (InGa) 3.59 -1.18 -0.10", "In 23 (6 O) 3.64 0.00 -0.13", "In 6 (6 O) 3.75 -0.44 -0.23", "O 167 (InGaZn) 3.84 -0.36 0.01", "O 108 (InGaZn) 3.86 -0.32 -0.08", "O 154 (In2Ga) 3.90 -0.10 -0.07", "In 17 (4 O) 3.91 0.09 -0.05"]}, "initial-state_shifts_in_r²SCAN_of_the_cell's_96_O": {"mean_change_from_the_perfect_film_of_the_12_within_4_Å_eV": -0.2, "greatest_eV": {"here": 0.8, "at_the_same_sites_in_the_perfect_film": 0.86}, "number_over_+0.8_eV": {"here": 1, "at_the_same_sites_in_the_perfect_film": 1}}, "rough_addition_to_the_shifts_beside_the_defect_if_it_were_alone,_with_no_background_or_free_carriers,_as_a_point_charge_in_the_film's_calculated_static_permittivity_eV": -0.23, "mean_seconds_for_one_hole_on_16_vCPUs,_with_the_last_two_starting_from_r²SCAN's_orbitals": {"the start in PBEsol": 290, "r²SCAN": 404, "LAK": 500, "HSE06": 2927}, "run_times": ["r²SCAN ground state, with core levels and field gradients, in VASP, 2 runs (168 to 169 atoms): 642 to 847 s each on 16 vCPUs (Intel Xeon).", "single points with a core hole in r²SCAN, then LAK, then HSE06, in VASP, 2 runs (169 atoms): 2,938 to 5,306 s each on 16 vCPUs (AMD EPYC, Intel Xeon).", "LAK ground state, with core levels and field gradients, in VASP (169 atoms): 751 s on 16 vCPUs (Intel Xeon).", "HSE06 ground state, with core levels and field gradients, in VASP (169 atoms): 3,041 s on 16 vCPUs (Intel Xeon)."]}